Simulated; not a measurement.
{"formula": "CaMgSc4S8", "space_group": "R3m", "property": "electronic permittivity and Born charges", "method": {"name": "HSE06 perturbation theory, with the ions held, on the structure from r²SCAN", "program": "dft", "known_error": "In our tests of HSE06 on 19 crystals without moments, the electronic permittivity was typically 2% from the measured one, and at worst 35% too low."}, "notes": ["The indices and the reflectance, at normal incidence, hold well below the gap and above the vibrations, and the polarisability is by Clausius and Mossotti's relation. A single permittivity is a mean over directions, and the single index and the reflectance follow from the mean electronic permittivity. The principal indices are listed lowest first, and the birefringence is their spread.", "Tensors have x along a and y in the plane of a and b, and a Born tensor is that of the atom at its site's listed position, with a row for each direction of the field. An element's sites are numbered in the structure's order.", "The structure's stability wasn't tested in HSE06.", "The remaining notes are on the crystal's structure and ground state.", "The gap in r²SCAN is typically 20 to 30% too narrow, by our tests."], "caution": "Some of these results are doubtful; see the notes after them.", "values": {"electronic_permittivity": 5.15, "refractive_index": 2.27, "principal_refractive_indices": [2.207, 2.299, 2.299], "birefringence": 0.092, "reflectance_below_the_gap": 0.151, "electronic_polarisability_Å3_per_formula_unit": 44.4, "electronic_permittivity_tensor": [[5.28, 0, 0], [0, 5.28, 0], [0, 0, 4.87]], "born_charges_e": [{"site": "Ca", "mean": 2.5, "tensor": [[2.44, 0, 0], [0, 2.44, 0], [0, 0, 2.61]]}, {"site": "Mg", "mean": 2.25, "tensor": [[1.91, 0, 0], [0, 1.91, 0], [0, 0, 2.94]]}, {"site": "Sc1", "mean": 3.39, "tensor": [[3.33, 0, 0], [0, 3.33, 0], [0, 0, 3.53]]}, {"site": "Sc2", "mean": 3.52, "tensor": [[4.15, -0.44, -0.48], [-0.44, 3.65, 0.28], [-0.3, 0.17, 2.75]]}, {"site": "S1", "mean": -2.22, "tensor": [[-2.25, 0, 0], [0, -2.25, 0], [0, 0, -2.17]]}, {"site": "S2", "mean": -2.52, "tensor": [[-2.16, 0, 0], [0, -2.16, 0], [0, 0, -3.23]]}, {"site": "S3", "mean": -2.44, "tensor": [[-2.87, 0.34, 0.55], [0.34, -2.48, -0.32], [0.57, -0.33, -1.99]]}, {"site": "S4", "mean": -2.21, "tensor": [[-2.22, -0.16, 0.32], [-0.16, -2.41, -0.18], [0.31, -0.18, -1.99]]}]}, "structure": {"cell": {"a": 7.682, "c": 18.828}, "sites": [["Ca", "3a", 0, 0, 0], ["Mg", "3a", 0, 0, 0.3754], ["Sc", "3a", 0, 0, 0.7551], ["Sc", "9b", 0.1626, 0.8374, 0.2122], ["S", "3a", 0, 0, 0.1402], ["S", "3a", 0, 0, 0.6215], ["S", "9b", 0.1572, 0.8428, 0.464], ["S", "9b", 0.1854, 0.8146, 0.955]], "relaxed_in": "r²SCAN", "starting_structure": "a calculated one from the Alexandria database"}, "ground_state": {"method": "r²SCAN", "program": "dft", "energy_above_hull_meV_per_atom": 112, "magnetic_order": "none"}, "notes_on_the_results": {"notes": ["Those differ slightly, which adds to the error of any difference between the runs, and can by itself fail a check.", "The field's k-mesh was a little too coarse. So HSE06's response is corrected by two thirds of the change that r²SCAN shows from that mesh to a converged one, since HSE06's electronic permittivity changed by about that share in our tests. Uncorrected, the mean electronic permittivity is 5.07."]}, "run_times": {"this_property": ["HSE06 single point (14 atoms, 16 k-points): 22 s on 16 vCPUs (Intel Xeon).", "HSE06 DFPT permittivity and Born charges with their ground state (14 atoms, 16 k-points): 4.0 min on 16 vCPUs (AMD EPYC).", "r²SCAN DFPT permittivity and Born charges with their ground state (14 atoms, 16 k-points): 2.3 min on 4 vCPUs (Intel Xeon).", "r²SCAN DFPT permittivity and Born charges with their ground state (14 atoms, 4×4×4 k-mesh, further k-points of its own for the field's response): 24 s on 16 vCPUs (Intel Xeon).", "Together these used 85 vCPU-minutes."]}}